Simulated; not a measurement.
{"formula": "CuRhO2", "space_group": "P6_3/mmc", "property": "refractive index and optical absorption", "method": {"name": "r²SCAN by independent particles, moved to HSE06's gap, without excitons, local fields, phonons or spin–orbit coupling", "program": "dft"}, "notes": ["The onsets share the error of HSE06's gap. In our tests on 13 compounds of Ru, Rh or Os without moments, to which it gave under 2.3 eV, HSE06's gap was always wider than the measured one, by 0.35 eV on average.", "Coordinates of k are in the reciprocal axes of the conventional cell.", "The remaining notes are on the crystal's structure and ground state.", "r²SCAN puts Cu's and Ag's filled d levels too high, so such a compound's gap is typically 0.8 to 1.5 eV too narrow, and can close."], "caution": "Some of these results are doubtful; see the notes after them.", "values": {"refractive_index_at_long_wavelengths": 2.73, "electronic_permittivity": 7.47, "refractive_index_at_589_nm": 2.97, "refractive_index_at_589_nm_by_polarisation": {"across c": 3.02, "along c": 2.88}, "birefringence_at_long_wavelengths": 0.137, "birefringence_at_589_nm": 0.141, "abbe_number": null, "onset_of_direct_absorption_at_1_per_μm_eV": 3.0, "onset_above_band_gap_eV": 0.75, "onset_of_direct_absorption_at_10_per_μm_eV": 3.13, "direct_absorption_at_589_nm_per_μm": 0, "efficiency_of_an_ideal_solar_cell_0.5_μm_thick_by_direct_absorption_percent": 3.2}, "structure": {"cell": {"a": 3.085, "c": 11.351}, "sites": [["Cu", "2c", "1/3", "2/3", 0.25], ["Rh", "2a", 0, 0, 0], ["O", "4f", "1/3", "2/3", 0.0892]], "relaxed_in": "r²SCAN", "starting_structure": "a calculated one from the Open Quantum Materials Database"}, "ground_state": {"method": "r²SCAN", "program": "dft", "energy_above_hull_meV_per_atom": 0, "magnetic_order": "none"}, "notes_on_the_results": {"notes": ["The shift to HSE06's gap, of 1.53 eV, is probably set by d or f levels. It would then be false for the other transitions, and this spectrum far from the real one.", "Every transition is moved up by 1.53 eV, which makes the least direct gap 3.00 eV, as in HSE06. The band gap in HSE06 is 2.25 eV, and without phonons nothing is absorbed between the two.", "The transition across r²SCAN's least direct gap, at a point near k = (0.31, 0, 0), is weak: its Kane energy 2|p|²/m is 0.38 eV, as a mean over polarisations (0.00 across c and 1.1 along c). No transition at that point up to 3.0 eV higher has a mean Kane energy of 1 eV.", "Some polarisation reaches 1 per μm at 3.00 eV, and at 3.09 eV all of them do, a spread of 0.08 eV. By axis, it is first reached at 3.09 eV across c and 3.00 eV along c.", "Up to 10 eV, the mean ε₂, smoothed, has peaks of 12 at 3.7 eV, 11 at 5.5 eV and 7.1 at 8.5 eV.", "The mean index rises by 0.2414 from 656 to 486 nm, for an Abbe number of 8.2, which doesn't count, since with phonons the crystal would absorb some of that light across its indirect gap.", "Sunlight (AM1.5G) offers 9.7 mA/cm² above the band gap of 2.25 eV, of which a film 500 nm thick on a mirror, with no reflection at its front, absorbs 1.8 by direct transitions. With only the radiative loss of a perfect absorber with that gap, a film's efficiency would be 3.2%. With so indirect a gap a real film also absorbs with a phonon's help, as silicon does, and could be far more efficient. That is as uncertain as the absorption near the edge.", "The shift exceeds the gap that it corrects, so the strength of the absorption near the edge is uncertain."], "on_the_method": {"known_error": "In our test on pyrite, in which so large a shift was set by d levels, this method put the edge of absorption over 1 eV too high."}}, "run_times": {"this_property": ["HSE06 single point with band energies (8 atoms, 243 k-points, bands at 7 k-points): 20 s on 16 vCPUs (AMD EPYC).", "r²SCAN single point with independent-particle optics, 2 runs (8 atoms, 243 k-points): 6 s (1 k-point for the optics, 21 empty bands) and 2.8 min (33 empty bands) on 4 vCPUs (AMD EPYC).", "Together these used 17 vCPU-minutes."]}}